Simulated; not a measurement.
{"formula": "Ni2Mn3Ti(PO4)6", "space_group": "P1", "property": "relaxed structure and formation energy", "method": {"name": "r²SCAN+U (U = 2.4 eV on Ni, 1.7 eV on Mn and 1.4 eV on Ti)", "program": "dft", "known_error": "On oxides and halides with a U in our tests, it missed measured formation enthalpies by 0.03 eV per atom and volumes by 1% on average. Its competing phases and elements may have used any of our builds. Put on one zero, their energies agreed within 0.13 meV per atom in nine of ten, but about one magnetic run in fifty ended in another state."}, "notes": ["A learned potential took the relaxation's first steps, and DFT finished it. No distortion of lower symmetry was looked for, except any that an order of spins or orbitals brings, so the crystal may be unstable against one.", "The hull is built from a list of measured and predicted phases of these elements, in the same method. Most of those were relaxed by a learned potential and then loosely by DFT, which in a few left the potential's cell as it was.", "The energies of the metals with a U, and of O₂, F₂ and Cl₂, each have a shift that is fitted to measured formation enthalpies.", "A label such as Ni1 counts that element's sites, in the structure's order.", "The formation energy is relative to Ni's fitted energy, Mn's fitted energy, Ti's fitted energy, black P (measured enthalpies usually start from red P or else from white P, which lies higher) and O₂'s fitted energy.", "In our tests on oxides, the gap in r²SCAN with a U missed measured ones by 0.5 eV on average, and was about as often too wide as too narrow.", "r²SCAN+U can choose the wrong magnetic order, or give one to a crystal that really has none.", "With a U, an order of the d orbitals can distort a crystal far more than it really does."], "caution": "Some of these results are doubtful; see the notes after them.", "values": {"formation_energy_eV_per_atom": -2.3, "energy_above_hull_meV_per_atom": 42, "band_gap_eV": 0.8, "gap_is_direct": false, "least_direct_gap_eV": 0.89, "density_g_per_cm3": 3.53, "volume_Å3_per_atom": 11.77, "magnetic_order": "ferrimagnetic", "kind_of_order_is_decided_in_this_method": true, "net_moment_μB_per_formula_unit": 7.0, "dimensions_of_bonding": 3, "is_polar": true, "nearest_neighbours_Å": {"P–O": 1.49, "Mn–O": 1.86, "Ti–O": 1.86, "Ni–O": 2.01}, "neighbours": {"Ni1 and Ni2": "6 O at 2.01 to 2.21 Å", "Mn1 and Mn2": "6 O at 1.87 to 2.23 Å [MnO₆ octahedron, uneven bonds, angles 77 to 101°]", "Mn3": "6 O (3 at 1.86 and 3 at 1.93 Å) [MnO₆ octahedron, angles 79 to 98°]", "Ti": "6 O at 1.86 to 2.01 Å [TiO₆ octahedron, angles 79 to 97°]", "P1, P2, P3, P4, P5 and P6": "4 O at 1.49 to 1.58 Å", "O1, O9, O10, O13, O14, O18 and O21": "1 P at 1.54 to 1.58 Å, 1 Mn at 1.93 to 1.97 Å and 1 Ni at 2.10 to 2.21 Å", "O2, O17 and O22": "1 P at 1.55 to 1.56 Å, 1 Ti at 2.00 to 2.01 Å and 1 Ni at 2.10 to 2.20 Å", "O3, O4, O7, O8, O11, O12, O16, O20 and O23": "1 P at 1.49 to 1.53 Å and 1 Mn at 1.86 to 2.03 Å (P–O–Mn 150 to 157°)", "O5 and O6": "1 P at 1.52 Å, 1 Ni at 2.01 to 2.03 Å and 1 Mn at 2.22 to 2.23 Å", "O15, O19 and O24": "1 P at 1.52 to 1.54 Å and 1 Ti at 1.86 to 1.88 Å (P–O–Ti 153 to 157°)"}, "shortest_distances_of_other_pairs_Å": {"Ni–Mn": 2.87, "Ni–Ti": 2.91}, "lowest_mixture_of_other_formulas": [{"formula": "MnPO4", "space_group": "P2_1/c", "share_of_atoms": 0.333, "formation_energy_eV_per_atom": -2.34, "structure_is_by_analogy": true}, {"formula": "Ni2P2O7", "space_group": "P2_1/c", "share_of_atoms": 0.306, "formation_energy_eV_per_atom": -2.1, "structure_is_from": "the Materials Project"}, {"formula": "TiP2O7", "space_group": "P2_1/c", "share_of_atoms": 0.278, "formation_energy_eV_per_atom": -2.761, "structure_is_by_analogy": true}, {"formula": "MnO2", "space_group": "P4_2/mnm", "share_of_atoms": 0.083, "formation_energy_eV_per_atom": -1.836, "structure_is_from": "the Materials Project"}], "energy_above_that_mixture_meV_per_atom": 42}, "structure": {"cell": {"a": 8.231, "b": 8.434, "c": 8.445, "alpha": 119.89, "beta": 118.56, "gamma": 90.02}, "sites": [["Ni", "1a", 0, 0, 0], ["Ni", "1a", 0.4985, 0.4974, 0.9942], ["Mn", "1a", 0.1394, 0.855, 0.71], ["Mn", "1a", 0.3644, 0.6415, 0.2855], ["Mn", "1a", 0.6426, 0.357, 0.716], ["Ti", "1a", 0.8549, 0.1386, 0.2838], ["P", "1a", 0.0424, 0.2432, 0.7841], ["P", "1a", 0.2534, 0.457, 0.4973], ["P", "1a", 0.4516, 0.9617, 0.2166], ["P", "1a", 0.5467, 0.0445, 0.7933], ["P", "1a", 0.7517, 0.5435, 0.5031], ["P", "1a", 0.955, 0.7414, 0.1953], ["O", "1a", 0.0541, 0.0815, 0.8238], ["O", "1a", 0.0948, 0.257, 0.3239], ["O", "1a", 0.1176, 0.6792, 0.1696], ["O", "1a", 0.1909, 0.6168, 0.6217], ["O", "1a", 0.2396, 0.3974, 0.9391], ["O", "1a", 0.2523, 0.9463, 0.0495], ["O", "1a", 0.3146, 0.4911, 0.3718], ["O", "1a", 0.3835, 0.0091, 0.8205], ["O", "1a", 0.417, 0.4405, 0.681], ["O", "1a", 0.4531, 0.7627, 0.1824], ["O", "1a", 0.5029, 0.1217, 0.444], ["O", "1a", 0.5222, 0.8917, 0.5842], ["O", "1a", 0.5581, 0.2467, 0.8272], ["O", "1a", 0.5902, 0.5491, 0.3127], ["O", "1a", 0.6081, 0.0072, 0.1821], ["O", "1a", 0.6832, 0.501, 0.6206], ["O", "1a", 0.7481, 0.0731, 0.9816], ["O", "1a", 0.7517, 0.5788, 0.0116], ["O", "1a", 0.8272, 0.3852, 0.3957], ["O", "1a", 0.8834, 0.316, 0.8167], ["O", "1a", 0.9113, 0.7412, 0.6838], ["O", "1a", 0.9349, 0.9057, 0.1573], ["O", "1a", 0.9778, 0.7975, 0.4047], ["O", "1a", 0.9825, 0.1638, 0.5498]], "relaxed_in": "r²SCAN+U (U = 2.4 eV on Ni, 1.7 eV on Mn and 1.4 eV on Ti)", "before_relaxation": {"source": "a calculated one from the Materials Project", "space_group": "R3", "cell": {"a": 8.569, "c": 20.4}, "sites": [["Ni", "3a", 0, 0, 0], ["Ni", "3a", 0, 0, 0.4992], ["Mn", "3a", 0, 0, 0.1412], ["Mn", "3a", 0, 0, 0.6419], ["Mn", "3a", 0, 0, 0.8571], ["Ti", "3a", 0, 0, 0.3555], ["P", "9b", 0.001, 0.2941, 0.7494], ["P", "9b", 0.0007, 0.7045, 0.2475], ["O", "9b", 0.0026, 0.1979, 0.8122], ["O", "9b", 0.0112, 0.8161, 0.3084], ["O", "9b", 0.0139, 0.1795, 0.423], ["O", "9b", 0.0196, 0.8371, 0.9255], ["O", "9b", 0.1358, 0.6697, 0.8517], ["O", "9b", 0.138, 0.4688, 0.3532], ["O", "9b", 0.169, 0.4873, 0.741], ["O", "9b", 0.1692, 0.6806, 0.2408]]}}, "notes_on_the_results": {"notes": ["The crystal's relaxation began in space group R3 with 36 atoms in the primitive cell, and didn't keep that symmetry.", "Through its 6 O, Ni1 shares faces with 1 Mn and 1 Ti, and corners with 6 P. Through its 6 O, Ni2 shares faces with 2 Mn, and corners with 6 P. Through its 6 O, each Mn shares a face with 1 Ni, and corners with 6 P. Through its 6 O, Ti shares a face with 1 Ni, and corners with 6 P. Through its 4 O, each P shares corners with 2 Ni, 3 Mn and 1 Ti.", "No other structure of this formula was found to lie lower.", "Occupations of the d shells' natural orbitals, out of 1 for each spin, with U = 1.7 eV on Mn and 2.4 eV on Ni and 1.4 eV on Ti: Ni2, majority 1.00 × 4, 0.99 and minority 1.00 × 2, 0.99, 0.12, 0.09; Ni1, majority 1.00 × 4, 0.99 and minority 1.00 × 2, 0.99, 0.12, 0.10; Mn3, majority 0.99 × 3, 0.48, 0.46 and minority 0.29, 0.28, 0.14 × 2, 0.11; Mn1, majority 1.00, 0.99 × 2, 0.97, 0.39 and minority 0.22, 0.14, 0.09, 0.07, 0.06. Other sites are left out.", "The electrons with a U may settle in several states, and this is the lowest that a search found in this cell. The orbitals with a U have less symmetry than the starting structure, and the atoms were free to follow.", "The band gap runs from the top of the valence bands at the zone-boundary point k = (0.5, 0, −0.5) in the minority spin to the bottom of the conduction bands at the zone-boundary point k = (0, 0, 0.5) in the other. The least direct gap within one spin lies at a point near k = (0, 0, 0.32). Here k is in the reciprocal axes of the conventional cell."]}, "run_times": {"relaxation_and_ground_state": ["The learned potential PET-OMat, first guess at the structure, which DFT may not use (36 atoms): 12 s on 4 vCPUs (AMD EPYC).", "r²SCAN+U single point (36 atoms, 3×3×3 k-mesh, spin-polarised): 39 s on 16 vCPUs (AMD EPYC).", "r²SCAN+U search for the lowest filling of the orbitals, 3 runs (36 atoms, spin-polarised, light settings): from 3.1 min (8 k-points) to 23 min (9 k-points) on 4 vCPUs, summing to 31 min.", "r²SCAN+U single point, 9 runs (36 atoms, 3×3×3 k-mesh, spin-polarised): from 59 s (light settings) to 6.2 min on 4 vCPUs, summing to 24 min.", "r²SCAN+U single point, 51 runs (spin-polarised): from 24 s (36 atoms, 48 k-points, light settings) to 6.6 min (72 atoms, 72 k-points) on 16 vCPUs (AMD EPYC), summing to 69 min.", "r²SCAN+U single point (36 atoms, 144 k-points, spin-polarised): 8 s on one H100 GPU.", "r²SCAN+U relaxation, 3 runs (36 atoms, spin-polarised): from 58 s (3×3×3 k-mesh, 7 steps) to 3.4 min (50 k-points, 12 steps) on 16 vCPUs (AMD EPYC), summing to 6.1 min.", "r²SCAN+U single point with band energies, 2 runs (36 atoms, 144 k-points, spin-polarised): 2.2 min (bands at 74 k-points) and 4.7 min (bands at 228 k-points) on 16 vCPUs (AMD EPYC).", "Together these used 26 vCPU-hours and 8 s of an H100."]}}